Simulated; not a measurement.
{"formula": "Eu(BH4)3", "space_group": "Fm-3c", "property": "band gap", "method": {"name": "HSE06, without phonons or spin–orbit coupling", "program": "dft", "known_error": "We have no test on trivalent europium, whose empty 4f level may set the gap, and in our tests on three chalcogenides of divalent europium, whose gaps start from 4f levels, HSE06 was 1 to 1.5 eV narrower than the measured gap."}, "notes": ["HSE06 with spin–orbit coupling isn't set up here for magnets.", "Spin–orbit coupling, which is left out, splits a partly filled f shell, and may change this gap markedly.", "The remaining notes are on the crystal's structure and ground state.", "r²SCAN puts Eu's filled 4f levels too high, which narrows the gap of a compound of divalent Eu or closes it, and its volume can be 5% too small. It also binds trivalent Eu too weakly, by about 0.6 eV for each Eu atom beyond its usual error, in our test against measurement.", "r²SCAN can choose the wrong magnetic order, or give one to a crystal that really has none."], "caution": "The crystal's structure or ground state is in some doubt; see the notes after the results.", "values": {"band_gap_eV": 2.63, "gap_type": "indirect", "valence_top_at": "Γ", "conduction_bottom_at": "L", "least_direct_gap_eV": 2.68, "least_direct_gap_at": "Γ", "band_gap_with_spin_orbit_eV": null}, "structure": {"cell": {"a": 11.223}, "sites": [["Eu", "8b", 0, 0, 0], ["B", "24c", 0.25, 0, 0], ["H", "96i", 0, 0.0909, 0.1895]], "relaxed_in": "r²SCAN", "starting_structure": "a guess, made by putting other elements into another crystal's structure, and relaxing or resizing it with learned potentials"}, "ground_state": {"method": "r²SCAN", "program": "dft", "energy_above_hull_meV_per_atom": 77, "band_gap_eV": 0.42, "magnetic_order": "antiferromagnetic"}, "notes_on_the_results": {"notes": ["The remaining notes are on the crystal's structure and ground state.", "Its Eu has a moment of about 6 μB, which marks it as trivalent, or nearly so. The real trivalent ion has no moment in its ground state, since its orbital moment, which is left out here, cancels its spin. r²SCAN also puts its one empty majority-spin 4f level at or just above the Fermi level, which closes any real gap or makes it far too narrow.", "A distortion to a lower symmetry strains the crystal by up to 1.0% and shifts atoms by up to 0.06 Å, which is averaged out in the structure that is given."]}, "run_times": {"this_property": ["HSE06 single point with band energies (32 atoms, 3×3×3 k-mesh, bands at 4 k-points, spin-polarised): 61 s on 16 vCPUs (Intel Xeon)."]}}